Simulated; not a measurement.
{"formula": "LaCoRuGe2", "space_group": "I-4m2", "property": "optical response and colour of a metal", "method": {"name": "r²SCAN", "program": "dft", "known_error": "In our tests on 21 metals, its reflectance near 633 nm missed the measured one by 4 percentage points in the median, but by 19 to 28 in copper, TiN and AuAl₂, and in an earlier test by 38 in VN."}, "notes": ["The spectrum is that of independent particles, without local fields or spin–orbit coupling. The free electrons' damping isn't calculated, but taken as 0.1 eV. The transitions between bands are smeared by 0.1 eV, and their lifetimes, which would smooth peaks and dips, are left out.", "A reflectance is a flat surface's at normal incidence, and the colour is that of its mirror reflection in daylight. They and ε are means over polarisations. The film is free-standing and has that mean ε, and the sunlight is AM1.5G. The sphere is far smaller than the wavelength, and a value for a range is a mean over photon energy. The dip is the lowest clear local minimum from 390 to 750 nm, and its place is only rough.", "r²SCAN misplaces the f levels of La, so the transitions from or to them are unreliable.", "The lowest plasmon is taken as the first energy at which ε₁ rises through zero with an ε₂ under 2, or under 5 if that zero is sharp. The strongest peak of energy loss can lie far higher. Over 8 eV ε₁ often grazes zero, so the plasmon can be many eV wide, and another zero could have counted. Its energy hasn't been tested against measurement.", "The remaining notes are on the crystal's structure and ground state.", "r²SCAN puts the magnetic metals Cr, Fe and Co too low in energy beside many of their compounds, so one that has been made can seem unstable, most of all where that element is among its competing phases."], "values": {"unscreened_plasma_energy_of_free_electrons_eV": 3.76, "least_unscreened_plasma_energy_over_polarisations_eV": 2.93, "polarisation_of_plasmon_and_onset": "along c", "lowest_plasmon_eV": 14.18, "interband_onset_eV": null, "reflectance_percent": {"450 nm": 42, "550 nm": 47, "633 nm": 45, "650 nm": 46}, "permittivity_at_633_nm": {"ε1": 3.3, "ε2": 16}, "dip_in_reflectance": {"wavelength_nm": 410, "reflectance_percent": 37}, "interband_ε2": {"0.5 eV": 23, "0.75 eV": 28, "1 eV": 22, "1.25 eV": 18, "1.5 eV": 17, "2 eV": 15, "3 eV": 9.1, "5 eV": 8.1}, "colour_CIELAB": {"L*": 73, "a*": -4, "b*": 4, "C*": 6}, "sunlight_absorbed_by_an_opaque_piece_percent": 50, "daylight_through_a_10_nm_film_percent": 29, "width_of_hyperbolic_range_eV": 0.0, "absorption_of_a_small_sphere_in_water_um2_per_um3": {"400 to 700 nm": 16, "700 to 1350 nm": 7.2}, "mean_interband_ε2_from_800_to_2500_nm": 22}, "structure": {"cell": {"a": 4.158, "c": 10.395}, "sites": [["La", "2a", 0, 0, 0], ["Co", "2c", 0, 0.5, 0.25], ["Ru", "2d", 0, 0.5, 0.75], ["Ge", "4e", 0, 0, 0.3646]], "relaxed_in": "r²SCAN", "starting_structure": "a calculated one, made by putting other elements into a structure from the Materials Project or the Crystallography Open Database and relaxing it with the learned potential PET-OMat"}, "ground_state": {"method": "r²SCAN", "program": "dft", "energy_above_hull_meV_per_atom": 27, "magnetic_order": "none"}, "notes_on_the_results": {"notes": ["The free electrons' plasma energy is 3.76 eV (2.9 across c and 5.0 along c). The plasmon is given for light polarised along c, where the crystal conducts best. That polarisation's ε₁ first rises through zero at 1.54 eV, but with an ε₂ of 9.7 that is too damped to count as a plasmon. The lowest zero that is sharp, or has little loss, is the plasmon at 14.18 eV.", "Up to 8 eV, the mean ε₂ of the transitions between bands has local peaks of 29 at 0.7 eV and 14 at 3.7 eV. For light polarised along c, the ε₂ of the transitions between bands is already over 1 at 0.3 eV, the lowest energy that is looked at, so no onset is given. A clear window, in which it stays under 1 just above the plasmon, is looked for only where the plasmon lies under 5 eV.", "At 633 nm, by axis, ε is 3.6 + 20i across c and 2.6 + 7.1i along c. Depending on the polarisation, it reflects 51% across c and 31% along c, a contrast of 21 points by the unrounded values.", "The absorption of a small sphere of it in water has no strong, clear peak between 0.5 and 5 eV, but rises to 46 μm² per μm³ by 5 eV. The sphere's plasmon needs ε₁ near −3.5 and a small ε₂.", "From 4.54 eV to 5.69 eV, ε₁ is negative for one polarisation and positive for another, and that is the widest of several such stretches. But to count as hyperbolic it has to be larger in size than ε₂ in both, and no such range is 0.05 eV wide. Within that stretch it comes nearest at 5.40 eV, where ε is 2.4 + 8.4i across c and −2.1 + 7.7i along c."]}, "run_times": {"this_property": ["r²SCAN single point with independent-particle optics (5 atoms, 864 k-points, 49 empty bands, k·p interpolation between the k-points): 10 min on 4 vCPUs (AMD EPYC)."]}}